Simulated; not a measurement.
{"formula": "FePd9Bi2", "space_group": "P4/mmm", "property": "plasma frequency and Fermi velocity", "method": {"name": "r²SCAN", "program": "The DFT code and BoltzTraP2 26.3.1", "known_error": "In our tests on 28 metals, its plasma frequencies missed the measured ones by 13% in the median and were mostly too high, most of all in the magnets Fe and FeSn, at 1.7 and 2.6 times the measured."}, "notes": ["BoltzTraP2 interpolated the bands from 270 irreducible k-points. The sums over the Fermi surface are at 300 K, without spin–orbit coupling. The plasma frequency is Drude's, unscreened. All electrons are taken to have one mean free path λ, which isn't calculated. Correlations that make electrons heavier are left out.", "These are the figures of the magnetic order that is given, and can change much with that order.", "The remaining notes are on the crystal's structure and ground state.", "r²SCAN puts the magnetic metals Cr, Fe and Co too low in energy beside many of their compounds, so one that has been made can seem unstable, most of all where that element is among its competing phases.", "r²SCAN can give a metal moments that are too large, or that the real one lacks, and can choose the wrong order."], "values": {"plasma_frequency_eV": 2.41, "rms_fermi_velocity_1e5_m_per_s": 2.77, "resistivity_times_mean_free_path_1e-16_ohm_m2": 27.7, "lowest_plasma_frequency_eV": 2.21, "highest_plasma_frequency_eV": 2.5, "resistivity_times_mean_free_path_along_best_axis_1e-16_ohm_m2": 26.6, "resistivity_times_mean_free_path_along_worst_axis_1e-16_ohm_m2": 30.2, "spin_polarisation_of_current_percent": -15}, "structure": {"cell": {"a": 4.029, "c": 12.035}, "sites": [["Fe", "1a", 0, 0, 0], ["Pd", "1c", 0.5, 0.5, 0], ["Pd", "2e", 0, 0.5, 0.5], ["Pd", "2h", 0.5, 0.5, 0.3302], ["Pd", "4i", 0, 0.5, 0.1513], ["Bi", "2g", 0, 0, 0.3219]], "relaxed_in": "r²SCAN", "starting_structure": "a calculated one from the Alexandria database"}, "ground_state": {"method": "r²SCAN", "program": "dft", "energy_above_hull_meV_per_atom": 13, "magnetic_order": "ferromagnetic"}, "notes_on_the_results": {"notes": ["The plasma frequency is 2.50 eV in the ab plane and 2.21 along c, with a root mean square of 2.41.", "The resistivity times λ is 26.6 × 10⁻¹⁶ Ω m² in the ab plane and 30.2 along c, with a harmonic mean of 27.7.", "The mean plasma frequency is 1.57 eV for the majority spin and 1.82 eV for the minority spin, which add in squares. In these sums the two spins have 0.08 and 0.39 states per eV and atom, with root-mean-square velocities of 4.30 and 2.31 × 10⁵ m/s. With one relaxation time, the current's spin polarisation is 15%, in favour of the minority spin."]}, "run_times": {"this_property": ["r²SCAN single point with band energies, 5 runs (12 atoms, 484 k-points, spin-polarised): from 25 s (bands at 50 k-points) to 60 s (bands at 320 k-points) on 16 vCPUs (AMD EPYC), summing to 3.4 min.", "BoltzTraP2, band interpolation and Boltzmann transport, 3 runs (12 atoms, 20 bands): from 7 s (50 irreducible k-points) to 8 s (115 irreducible k-points) on 4 vCPUs (AMD EPYC), summing to 22 s.", "Together these used 56 vCPU-minutes."]}}